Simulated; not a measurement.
{"formula": "CaMgSc4S8", "space_group": "R3m", "property": "refractive index and optical absorption", "method": {"name": "r²SCAN by independent particles, moved to HSE06's gap, without excitons, local fields, phonons or spin–orbit coupling", "program": "dft", "known_error": "In our tests on 54 crystals with direct gaps over 1.2 eV, it missed the refractive index measured below the gap by 3% on average, while Abbe numbers were about a quarter too high, and absorption near the edge was often only half the measured."}, "notes": ["The onsets share the error of HSE06's gap. In our tests on 150 semiconductors to which it gave 1 to 4 eV, HSE06 missed the measured gap by 0.3 eV on average, and was up to about 1 eV too narrow in ionic ones.", "The remaining notes are on the crystal's structure and ground state.", "The gap in r²SCAN is typically 20 to 30% too narrow, by our tests."], "values": {"refractive_index_at_long_wavelengths": 2.33, "electronic_permittivity": 5.43, "refractive_index_at_589_nm": 2.47, "refractive_index_at_589_nm_by_polarisation": {"across c": 2.5, "along c": 2.41}, "birefringence_at_long_wavelengths": 0.062, "birefringence_at_589_nm": 0.084, "abbe_number": 12, "onset_of_direct_absorption_at_1_per_μm_eV": 3.38, "onset_above_band_gap_eV": 0.22, "onset_of_direct_absorption_at_10_per_μm_eV": 3.55, "direct_absorption_at_589_nm_per_μm": 0, "efficiency_of_an_ideal_solar_cell_0.5_μm_thick_by_direct_absorption_percent": 2.0}, "structure": {"cell": {"a": 7.682, "c": 18.828}, "sites": [["Ca", "3a", 0, 0, 0], ["Mg", "3a", 0, 0, 0.3754], ["Sc", "3a", 0, 0, 0.7551], ["Sc", "9b", 0.1626, 0.8374, 0.2122], ["S", "3a", 0, 0, 0.1402], ["S", "3a", 0, 0, 0.6215], ["S", "9b", 0.1572, 0.8428, 0.464], ["S", "9b", 0.1854, 0.8146, 0.955]], "relaxed_in": "r²SCAN", "starting_structure": "a calculated one from the Alexandria database"}, "ground_state": {"method": "r²SCAN", "program": "dft", "energy_above_hull_meV_per_atom": 112, "magnetic_order": "none"}, "notes_on_the_results": {"notes": ["Every transition is moved up by 0.73 eV, which makes the least direct gap 3.16 eV, as in HSE06. That is also its band gap.", "The transition across r²SCAN's least direct gap, at Γ, is weak: its Kane energy 2|p|²/m is 0.03 eV, as a mean over polarisations (0.04 across c and 0.01 along c). Several states lie at each end, and the Kane energy is summed over those at one end. The first transition at that point whose mean Kane energy is 1 eV or more lies 0.61 eV higher.", "Some polarisation reaches 1 per μm at 3.34 eV, and at 3.62 eV all of them do, a spread of 0.27 eV. By axis, it is first reached at 3.34 eV across c and 3.62 eV along c.", "Up to 10 eV, the mean ε₂, smoothed by 0.1 eV, has a peak of 7.7 at 6.3 eV.", "Sunlight (AM1.5G) offers 1.2 mA/cm² above the band gap of 3.16 eV, of which a film 500 nm thick on a mirror, with no reflection at its front, absorbs 0.8. With only the radiative loss of a perfect absorber with that gap, a film's efficiency would be 2.0%."]}, "run_times": {"this_property": ["HSE06 single point with band energies (14 atoms, 3×3×3 k-mesh, bands at 3 k-points): 25 s on 16 vCPUs (AMD EPYC).", "r²SCAN single point with independent-particle optics (14 atoms, 4×4×4 k-mesh, 141 bands, k·p interpolation between the k-points): 63 s on 4 vCPUs (AMD EPYC).", "r²SCAN single point with independent-particle optics (14 atoms, 4×4×4 k-mesh, 1 k-point for the optics, 49 empty bands): 22 s on 4 vCPUs (AMD EPYC).", "Together these used 12 vCPU-minutes."]}}